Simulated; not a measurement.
{"formula": "Pr3Ga3Ge2O10S3", "space_group": "P-62c", "property": "the band gap in LAK, TASK, mTASK or HLE17, semilocal stand-ins for a hybrid", "method": {"name": "a meta-GGA made for gaps, starting from the crystal as relaxed in r²SCAN", "program": "VASP 6.6.1", "settings": {"functional": "TASK"}, "run_in": "TASK", "in_general": "Each meta-GGA is self-consistent on the ground state's structure and magnetic order, without spin–orbit coupling. Against measured gaps, our mean signed errors for s–p semiconductors and for insulators over 4.5 eV were: TASK +0.1 and −0.5 eV, mTASK +0.4 and +0.5, LAK −0.2 and −2.4, HLE17 −0.3 and −1.7, and r²SCAN −0.6 and −2.5. All were low for oxides with empty d shells, and TASK averaged −0.7 in oxides and fluorides. VASP gives the levels, and our own scripts find the band edges. Any check in GPAW calls Libxc through a wrapper of our own for LAK and HLE17, and makes some of its PAW files afresh.", "caveats": ["The starting structure is from Yan et al., Dalton Transactions, 2025, doi:10.1039/d5dt01100k, with one misprinted coordinate corrected.", "Our PAW files hold the 4f electrons of Pr in the core, as those of a trivalent ion, so its 4f moments and levels are left out unless a method treats that shell by name."]}, "values": {"band_gap_in_TASK_in_eV": 4.66, "excess_of_the_least_direct_gap_over_the_band_gap_in_TASK_in_eV": null}, "structure": {"cell": {"a": 10.102, "c": 7.416}, "sites": [["Pr", "6h", 0.0299, 0.3851, 0.25], ["Ga", "6g", 0.8103, 0, 0], ["Ge", "4f", "1/3", "2/3", 0.008], ["O", "2c", "1/3", "2/3", 0.25], ["O", "6g", 0.177, 0, 0], ["O", "12i", 0.1599, 0.5043, 0.536], ["S", "6h", 0.0183, 0.6925, 0.25]], "relaxed_in": "r²SCAN", "starting_structure": "a measured one, from a paper's table"}, "notes_on_the_results": {"notes": ["Band gap in TASK, by VASP, on the structure that r²SCAN gave: 4.66 eV. Whether it is direct is left open, since the calculated cell is nearly 2 copies of a smaller one, whose bands it folds together.", "Band gap in r²SCAN itself, by our DFT code in the ground state: 3.73 eV."]}, "run_times": {"this_calculation": ["VASP, TASK ground state and band-edge search (42 atoms, 3×3×3 k-mesh): 27 min on 16 vCPUs (AMD EPYC)."]}}